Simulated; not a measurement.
{"formula": "CePd2Si", "space_group": "Pnma", "property": "altermagnetism and spin splitting", "method": {"name": "r²SCAN", "program": "dft", "known_error": "Its classing of a given order agreed with a second analysis for all 137 antiferromagnets in our tests, so it is as sure as the calculated order and structure."}, "notes": ["In the calculated order, spins are opposed in half of the Ce–Ce pairs at 3.87 Å and in all at 4.00 Å. The real crystal's pattern can be another.", "The remaining notes are on the crystal's structure and ground state.", "r²SCAN leaves the 4f electron of trivalent Ce at the Fermi level, which can make an insulator a metal. A partly filled 4f shell has several states in r²SCAN, and a calculation can end in one that is up to 0.1 eV per atom above the lowest.", "r²SCAN can give a metal moments that are too large, or that the real one lacks, and can choose the wrong order."], "caution": "Some of these results are doubtful; see the notes after them.", "values": {"is_altermagnet": false, "largest_spin_moment_within_a_sphere_μB": 0.92, "best_other_order_less_best_altermagnet_meV_per_magnetic_atom": -2.3}, "structure": {"cell": {"a": 7.673, "b": 6.84, "c": 5.704}, "sites": [["Ce", "4c", 0.0358, 0.25, 0.1506], ["Pd", "8d", 0.1718, 0.0511, 0.593], ["Si", "4c", 0.3736, 0.25, 0.8461]], "relaxed_in": "r²SCAN", "starting_structure": "a calculated one from the Materials Project"}, "ground_state": {"method": "r²SCAN", "program": "dft", "energy_above_hull_meV_per_atom": 0, "magnetic_order": "antiferromagnetic", "kind_of_order_is_decided_in_this_method": false}, "notes_on_the_results": {"notes": ["It isn't an altermagnet, since a translation takes one spin's atoms to the other's, which makes the two spins' bands the same at every k-point. Of the orders that were searched, the best altermagnet lies within 4 meV per Ce of it, which is too close to rank. That compares the best order of each sort on the structure and k-points of the search's rougher runs, and so leaves out what each gains by relaxing.", "The remaining notes are on the crystal's structure and ground state.", "The magnetic order is undecided, since the lowest states are too close to rank with confidence."]}}